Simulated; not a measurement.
{"formula": "SrAu2InAl", "space_group": "I-4m2", "property": "Mössbauer parameters", "of": {"nucleus": "197Au"}, "method": {"name": "r²SCAN", "program": "dft", "known_error": "Those of linear gold(I) were 11 to 38% too small, and those of square-planar gold(III) up to 1.9 mm/s off, most of all where the measured one is near zero."}, "notes": ["Spin–orbit coupling is left out, which can move the gradients at and beside Au and In. In our tests it moved some heavy elements' by next to nothing, and Bi's in Bi₂Se₃ by over half.", "The line was fitted to shifts from −1.47 to +2.45 mm/s, so one outside that range may be further off."], "structure": {"cell": {"a": 4.435, "c": 11.804}, "sites": [["Sr", "2a", 0, 0, 0], ["Au", "4e", 0, 0, 0.3819], ["In", "2c", 0, 0.5, 0.25], ["Al", "2d", 0, 0.5, 0.75]], "relaxed_in": "r²SCAN", "starting_structure": "a calculated one from the Alexandria database"}, "values": {"sites": {"Au": {"isomer_shift_mm_per_s": null, "quadrupole_splitting_mm_per_s": -0.73, "Vzz_1e21_V_per_m2": -6.91, "asymmetry": 0.03, "Vzz_axis": "along c (towards a neighbouring Au)"}}}, "ground_state": {"method": "r²SCAN", "program": "dft", "energy_above_hull_meV_per_atom": 63, "magnetic_order": "none"}, "notes_on_the_results": {"notes": ["The parameters are for atoms at rest. Velocities are for the γ ray of 77.3 keV. The splitting has the sign of eQVzz, for the ground level's tabulated quadrupole moment Q of +547 mb (Stone, IAEA, INDC(NDS)-0833, 2021).", "At Au the isomer shift comes out as +4.60 mm/s.", "By Löwdin's projections in the DFT code, Au's d orbitals hold 9.62 electrons, and dxy + dx²−y² − (dxz + dyz)/2 − dz² is −0.02, with z along the axis of Vzz. These counts move charge from anions to cations, so they compare only between sites with like neighbours, and to about 0.03 electron. A positive imbalance makes Vzz more positive, but uneven p orbitals, which aren't counted, often outweigh it.", "The isomer shift is against a source in Pt, from the density at the nucleus by a straight line that is fitted to the measured shifts of 12 sites. It misses those by nearly a fifth of their range, so the shift isn't given as a value.", "The remaining notes are on the crystal's structure and ground state.", "The crystal lies 63 meV per atom above another structure of this formula, one from OQMD in space group P4/nmm."]}, "run_times": {"this_property": ["r²SCAN single point with electric field gradients (5 atoms, 4,000 k-points): 56 s on 4 vCPUs (Intel Xeon).", "r²SCAN single point with electric field gradients on a coarser k-mesh as a check (5 atoms, 1,600 k-points): 19 s on 4 vCPUs (Intel Xeon).", "r²SCAN single point (5 atoms, 864 k-points): 10 s on 4 vCPUs (AMD EPYC).", "Together these used 5.7 vCPU-minutes."]}}